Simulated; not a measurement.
{"formula": "Ta3Zn3N", "space_group": "Fd-3m", "property": "vacancy", "of": {"defect": "Zn vacancy", "site": ["Zn", "16c", 0, 0, 0], "charge": 0}, "method": {"name": "r²SCAN supercell, relaxed in a fixed cell", "program": "dft", "known_error": "In 25 pure metals the vacancy's energy was 0.3 eV from the measured one on average and up to 1.1 eV off; no alloy or metallic compound was checked, and of magnetic compounds only two oxides, whose O vacancies were 0.3 and 0.9 eV too high."}, "notes": ["It is in a supercell of 56 atoms that repeats every 8.2 Å.", "In the compound the chemical potential of Zn is at most its element's, and wherever it is lower, the vacancy costs less by as much.", "An element's sites are numbered in the order in which the structure lists them.", "The values leave out spin–orbit coupling."], "structure": {"origin_choice": 2, "cell": {"a": 11.567}, "sites": [["Ta", "48f", 0.4428, 0.125, 0.125], ["Zn", "16c", 0, 0, 0], ["Zn", "32e", 0.2072, 0.2072, 0.2072], ["N", "16d", 0.5, 0.5, 0.5]], "relaxed_in": "r²SCAN", "starting_structure": "a calculated one from the Alexandria database"}, "values": {"formation_energy_with_its_atom_put_in_its_element_eV": 1.75, "the_same_with_no_atom_moved_eV": 2.25, "element_as": "hcp Zn (space group P6_3/mmc)", "change_of_net_moment_muB": 0.0}, "ground_state": {"method": "r²SCAN", "program": "dft", "energy_above_hull_meV_per_atom": 0, "magnetic_order": "none"}, "notes_on_the_results": {"notes": ["Of the sites that DFT relaxed, the cheapest is Zn1.", "Relaxing moves the nearest atoms: 6 Zn by 0.17 Å inwards.", "A learned potential (PET-OMat) gave DFT its first guesses, and found no other low minimum by pushing the atoms around this vacancy. Also relaxed: Zn2, 0.04 eV higher (its largest move is Zn's 0.16 Å)."]}, "run_times": {"this_property": ["The learned potential PET-OMat, relaxations of a supercell with a vacancy (55 atoms, 2 defect positions): 46 s on 16 vCPUs (AMD EPYC).", "r²SCAN relaxation in a fixed cell (55 atoms, 25 k-points, 5 steps): 51 s on 4 vCPUs (Intel Xeon 6975P-C).", "r²SCAN relaxation in a fixed cell (55 atoms, 25 k-points, 4 steps): 5 s on one H100 GPU.", "r²SCAN relaxation in a fixed cell (56 atoms, 25 k-points, 4 steps): 20 s on 16 vCPUs (AMD EPYC).", "r²SCAN single point, 5 runs: from 13 s (28 atoms, 50 k-points) to 5.2 min (55 atoms, 25 k-points, spin-polarised) on 4 vCPUs, summing to 8.4 min.", "r²SCAN single point, 3 runs (55 atoms): from 24 s (25 k-points, spin-polarised) to 2.2 min (196 k-points) on 16 vCPUs (AMD EPYC), summing to 3.3 min.", "r²SCAN single point, 2 runs: 5 s (55 atoms, 196 k-points) and 7 s (28 atoms, 392 k-points) on one H100 GPU.", "Together these used 1.8 vCPU-hours and 17 s of an H100.", "Its runs, timed or not, include those on the perfect crystal, but not any shared ones behind its element's energy."]}}